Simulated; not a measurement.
{"formula": "AgCd3Hf3F20", "space_group": "P6_3/m", "property": "relaxed structure and formation energy", "method": {"name": "r²SCAN", "program": "dft", "known_error": "On oxides and halides in our tests, it missed measured formation enthalpies by 0.07 eV per atom and volumes by 1% on average. Its competing phases and elements may have used any of our builds. Put on one zero, their energies agreed within 0.13 meV per atom in nine of ten, but about one magnetic run in fifty ended in another state."}, "notes": ["A learned potential took the relaxation's first steps, and DFT finished it. No distortion of lower symmetry was looked for, except any that an order of spins or orbitals brings, so the crystal may be unstable against one.", "The hull is built from a list of measured and predicted phases of these elements, in the same method. Most of those were relaxed by a learned potential and then loosely by DFT, which in a few left the potential's cell as it was.", "In our tests the cohesive energies of 22 transition metals missed by 0.4 eV per atom on average, and a compound carries its elements' errors in proportion.", "A label such as F1 counts that element's sites, in the structure's order.", "The formation energy is relative to fcc Ag, hcp Cd, hcp Hf and F₂ molecules.", "Our list of phases has no other structure of this formula, so none was compared.", "r²SCAN can choose the wrong magnetic order, or give one to a crystal that really has none."], "caution": "Some of these results are doubtful; see the notes after them.", "values": {"formation_energy_eV_per_atom": -3.241, "energy_above_hull_meV_per_atom": 4, "cohesive_energy_eV_per_atom": 4.82, "band_gap_eV": 0.95, "gap_is_direct": true, "least_direct_gap_eV": 0.95, "density_g_per_cm3": 5.61, "volume_Å3_per_atom": 14.91, "magnetic_order": "antiferromagnetic", "kind_of_order_is_decided_in_this_method": true, "net_moment_μB_per_formula_unit": 0.0, "dimensions_of_bonding": 3, "is_polar": false, "nearest_neighbours_Å": {"Hf–F": 1.99, "Ag–F": 2.09, "Cd–F": 2.2}, "neighbours": {"Ag": "8 F (2 at 2.09, 3 at 2.32 and 3 at 2.71 Å) [distorted AgF₈ hexagonal bipyramid]", "Cd": "7 F at 2.20 to 2.46 Å [distorted CdF₇ pentagonal bipyramid]", "Hf": "7 F at 1.99 to 2.10 Å [HfF₇ pentagonal bipyramid]", "F1": "2 Ag at 2.09 Å (180° apart)", "F2": "3 Cd at 2.20 Å", "F3": "1 Hf at 2.08 Å, 1 Cd at 2.31 Å and 1 Ag at 2.32 Å", "F4": "1 Hf at 2.07 Å and 2 Cd at 2.36 and 2.46 Å", "F5": "1 Hf at 2.04 Å, 1 Cd at 2.26 Å (Hf–F–Cd 145°) and 1 Ag at 2.71 Å", "F6": "2 Hf at 2.10 Å (168° apart)", "F7": "1 Hf at 1.99 Å and 1 Cd at 2.20 Å (Hf–F–Cd 177°)"}, "shortest_distances_of_other_pairs_Å": {"Cd–Hf": 3.76, "Cd–Cd": 3.81, "Ag–Hf": 3.86, "Ag–Cd": 4.0}, "lowest_mixture_of_other_formulas": [{"formula": "HfF4", "space_group": "P4_2/m", "share_of_atoms": 0.556, "formation_energy_eV_per_atom": -4.076, "structure_is_by_analogy": true}, {"formula": "CdF2", "space_group": "Fm-3m", "share_of_atoms": 0.222, "formation_energy_eV_per_atom": -2.495, "structure_is_from": "the Materials Project"}, {"formula": "AgCdF4", "space_group": "I4/mcm", "share_of_atoms": 0.222, "formation_energy_eV_per_atom": -1.915, "structure_is_by_analogy": true}], "energy_above_that_mixture_meV_per_atom": 4}, "measured": ["Measured at an unlisted temperature: a = 10.480 Å and c = 8.326 Å (Graudejus and Müller, Zeitschrift für anorganische und allgemeine Chemie, 1996; COD 1509181). The relaxed volume is 1.7% larger. In the measured cell, the relaxed fractional coordinates put every atom within 0.02 Å of its measured place.", "Measured: volume 14.67 Å³/atom (diffraction)."], "structure": {"cell": {"a": 10.542, "c": 8.369}, "sites": [["Ag", "2a", 0, 0, 0.25], ["Cd", "6h", 0.1636, 0.4335, 0.25], ["Hf", "6h", 0.4154, 0.2778, 0.25], ["F", "2b", 0, 0, 0], ["F", "2c", "1/3", "2/3", 0.25], ["F", "6h", 0.0346, 0.7997, 0.25], ["F", "6h", 0.0592, 0.5859, 0.25], ["F", "6h", 0.2806, 0.0559, 0.25], ["F", "6h", 0.5504, 0.1843, 0.25], ["F", "12i", 0.1445, 0.4248, 0.5126]], "relaxed_in": "r²SCAN", "before_relaxation": {"source": "a measured one from the Crystallography Open Database", "space_group": "P6_3/m", "cell": {"a": 10.48, "c": 8.326}, "sites": [["Ag", "2a", 0, 0, 0.25], ["Cd", "6h", 0.1624, 0.4342, 0.25], ["Hf", "6h", 0.4157, 0.2779, 0.25], ["F", "2b", 0, 0, 0], ["F", "2c", "1/3", "2/3", 0.25], ["F", "6h", 0.0355, 0.8, 0.25], ["F", "6h", 0.059, 0.585, 0.25], ["F", "6h", 0.2797, 0.054, 0.25], ["F", "6h", 0.5505, 0.184, 0.25], ["F", "12i", 0.1457, 0.4246, 0.5109]]}}, "notes_on_the_results": {"notes": ["Through its 8 F, Ag shares edges with 3 Cd and 3 Hf, and corners with 2 Ag. Through its 7 F, Cd shares edges with 1 Ag, 2 Cd and 1 Hf, and corners with 4 Hf. Through its 7 F, Hf shares edges with 1 Ag and 1 Cd, and corners with 4 Cd and 2 Hf.", "The HfF₄ in the mixture lies 6 meV per atom below a measured form, which is in space group C2/c (COD 1539700).", "The relaxed crystal is itself among the listed phases, one from the Materials Project, and the Materials Project or the COD lists a sample in its space group.", "The band gap is direct, at A. The valence bands are as high at H, to within 0.01 eV.", "Its bands and formation energy have no values with spin–orbit coupling, since the further runs for that didn't find the crystal's gap again, even without the coupling. In r²SCAN their gaps are 0.86 eV with it and 0.90 eV without it, on their own k-mesh.", "Without a U, the gap in r²SCAN of a compound with moments on an open d shell can be several times too narrow."]}, "run_times": {"relaxation_and_ground_state": ["The learned potential PET-MAD, first guess at the structure, which DFT may not use (54 atoms): 14 s on 4 vCPUs (AMD EPYC).", "r²SCAN single point, 17 runs: from 10 s (54 atoms, 4×4×4 k-mesh, light settings) to 2.8 min (54 atoms, 80 k-points, spin-polarised) on 16 vCPUs, summing to 15 min.", "r²SCAN relaxation, 3 runs (54 atoms): from 20 s (36 k-points, 5 steps) to 33 s (80 k-points, spin-polarised, 4 steps) on 16 vCPUs, summing to 75 s.", "r²SCAN single point with band energies, 3 runs (54 atoms, spin-polarised): from 25 s (12 k-points, bands at 9 k-points) to 78 s (80 k-points, bands at 32 k-points) on 16 vCPUs (AMD EPYC), summing to 2.9 min.", "r²SCAN+SOC single point with band energies (54 atoms, 12 k-points, bands at 9 k-points): 65 s on 16 vCPUs (AMD EPYC).", "Together these used 5.5 vCPU-hours."]}}